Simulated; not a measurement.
{"formula": "Ba3MoN4", "space_group": "Pbca", "property": "vacancy", "of": {"defect": "Mo vacancy", "charge": 0}, "method": {"name": "r²SCAN supercell, relaxed in a fixed cell", "program": "dft", "known_error": "In 25 pure metals the vacancy's energy was 0.3 eV from the measured one on average and up to 1.1 eV off, and five vacancies other than O's in compounds with a gap were 0.2 to 1.1 eV too low; no alloy or metallic compound was checked, and of magnetic compounds only two oxides, whose O vacancies were 0.3 and 0.9 eV too high."}, "notes": ["It is in a supercell of 64 atoms that repeats every 10.4 Å.", "In the compound the chemical potential of Mo is at most its element's, and wherever it is lower, the vacancy costs less by as much.", "Only the neutral defect was calculated, though in a crystal with a gap a charged one may cost less.", "The remaining notes are on the crystal's structure and ground state.", "The gap in r²SCAN is typically 20 to 30% too narrow, by our tests."], "values": {"formation_energy_with_its_atom_put_in_its_element_eV": 6.35, "the_same_with_no_atom_moved_eV": 13.67, "element_as": "bcc Mo (space group Im-3m)", "change_of_net_moment_muB": 0.0}, "structure": {"cell": {"a": 10.399, "b": 12.175, "c": 10.877}, "sites": [["Ba", "8c", 0.0313, 0.1054, 0.1256], ["Ba", "8c", 0.1252, 0.643, 0.0287], ["Ba", "8c", 0.1997, 0.1192, 0.7213], ["Mo", "8c", 0.198, 0.114, 0.4041], ["N", "8c", 0.0728, 0.0162, 0.3477], ["N", "8c", 0.1209, 0.2186, 0.5036], ["N", "8c", 0.1895, 0.5366, 0.5059], ["N", "8c", 0.2113, 0.6774, 0.273]], "relaxed_in": "r²SCAN", "starting_structure": "a calculated one from the Materials Project"}, "ground_state": {"method": "r²SCAN", "program": "dft", "energy_above_hull_meV_per_atom": 0, "magnetic_order": "none"}, "notes_on_the_results": {"notes": ["Relaxing moves the nearest atoms: 4 N by between 0.68 Å inwards and 0.90 Å outwards. That counts only the distance from the site, and the whole move is up to 2.18 Å. The distances that shorten by 0.4 Å or more, to under 3.6 Å, are 1 Ba–N from 3.36 to 2.59 Å, 2 N–N from 3.08 to 1.31 Å, 1 Ba–N from 3.19 to 2.73 Å, 1 Ba–N from 3.36 to 2.86 Å, 1 Ba–N from 3.65 to 2.88 Å, 1 Ba–N from 5.01 to 3.01 Å and 3 more, which may include new bonds. One further Ba atom moves by 0.6 Å.", "The crystal's gap in r²SCAN is 2.14 eV, and the vacancy leaves 8.0 electrons in it, about 0.6 eV above the valence band.", "One Ba lies 8.4 Å away, about as far as the supercell reaches, yet its bond to one N, which is 6.5 Å from the defect, goes from 3.19 to 3.04 Å. So the distortion may be that of the defect and its copies together, and a lone one's may differ. A learned potential (PET-OMat) gave DFT its first guess. It also pushed the atoms around this vacancy to look for other minima, and the lowest that it reached in that way led DFT to the form that counts. Such a search can miss a still lower one. Ten further starting structures for DFT had a new bond or two between the vacancy's anions, or one anion moved into the empty site. Those gave no clearly lower form. Also relaxed: the same site from a starting structure with bonded anions, 0.09 eV higher (its largest move is N's 1.91 Å, its shortest new contact is N–N at 1.30 Å and its highest filled level lies about 0.8 eV above the valence band); the same site from a starting structure with bonded anions, 0.20 eV higher (its largest move is N's 1.80 Å, its shortest new contact is N–N at 1.31 Å and its highest filled level lies about 0.6 eV above the valence band); the same site from a starting structure with bonded anions, 0.47 eV higher (its largest move is N's 1.81 Å, its shortest new contact is N–N at 1.30 Å and its highest filled level lies about 0.9 eV above the valence band); the same site from the undistorted crystal, 0.62 eV higher; the same site from a starting structure with bonded anions, 0.77 eV higher; the same site from a starting structure with an anion in the empty site, 0.83 eV higher; the same site from a starting structure with an anion in the empty site, 0.84 eV higher; the same site from a starting structure with an anion in the empty site, 1.34 eV higher."]}, "run_times": {"this_property": ["The learned potential PET-OMat, relaxations of a supercell with a vacancy (63 atoms, 1 defect position): 79 s on 16 vCPUs (Intel Xeon).", "r²SCAN relaxation in a fixed cell, 19 runs (4 k-points): from 27 s (64 atoms, 8 steps) to 4.1 min (63 atoms, spin-polarised, 15 steps) on 16 vCPUs (Intel Xeon), summing to 28 min.", "r²SCAN single point, 32 runs: from 12 s (63 atoms, 4 k-points) to 1.9 min (63 atoms, 4 k-points, spin-polarised) on 16 vCPUs, summing to 22 min.", "r²SCAN single point, 2 runs (4 k-points): 27 s (64 atoms) and 2.4 min (63 atoms, spin-polarised) on 4 vCPUs.", "Together these used 14 vCPU-hours.", "Its runs, timed or not, include those on the perfect crystal, but not any shared ones behind its element's energy."]}}